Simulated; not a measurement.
{"material": "amorphous Si₆₇Zr₁₇Al₉Ca₇ oxynitride with 28% N", "nominal_atomic_percent": {"Al": 3.39, "Ca": 2.64, "N": 17.45, "O": 44.87, "Si": 25.25, "Zr": 6.41}, "how_its_cells_were_made": "The learned potential PET-MAD-S 1.6 cooled 6 melts of about 100 atoms (starting temperature 4000 to 4200 K) at 87 to 92 K/ps, with its pressure corrected to DFT's, to 45% of their starting temperature, and then to 300 K in a few ps. VASP, in r²SCAN+rVV10 without spin, then relaxed each glass's atoms and volume at 0 K. Springs kept the hot anions from pairing. So fast a quench leaves more disorder than a real glass has, and the composition may really crystallise or unmix.", "cell": "Number 6 of 6. One cell's values scatter about the glass's.", "atoms_in_the_cell": {"Al": 3, "Ca": 3, "N": 17, "O": 44, "Si": 25, "Zr": 6}, "structure": {"method": "A learned potential's quench, last relaxed in r²SCAN+rVV10 by our DFT code.", "cubic_cell_side_angstrom": 10.819, "positions_angstrom": {"Al": [[2.89, 9.53, 7.26], [2.19, 2.99, 10.78], [9.16, 2.31, 6.74]], "Ca": [[4.68, 5.23, 3.63], [4.62, 1.69, 4.9], [1.2, 0.06, 4.96]], "N": [[3.65, 3.32, 9.69], [6.67, 10.61, 4.16], [0.01, 6.99, 9.97], [4.1, 8.06, 8.02], [8.67, 8.88, 10.42], [2.57, 2.44, 7.26], [2.42, 2.29, 1.69], [2.75, 6.92, 3.69], [2.69, 10.32, 1.15], [6.4, 3.56, 4.79], [0.03, 2.16, 7.39], [4.67, 8.35, 0.05], [7.62, 3.09, 7.39], [8.86, 4.92, 3.7], [8.62, 5.28, 8.68], [5.05, 1.02, 2.14], [0.62, 5.39, 5.07]], "O": [[9.09, 6.5, 1.38], [4.52, 5.65, 10.43], [9.77, 3.71, 5.81], [5.86, 9.89, 8.71], [9.04, 6.31, 6.1], [4.75, 6.7, 1.92], [4.23, 10.58, 6.65], [1.56, 10.74, 7.33], [4.88, 7.43, 5.11], [7.16, 10.07, 1.57], [1.07, 2.44, 4.26], [7.69, 7.49, 3.47], [7.62, 9.37, 6.16], [9.8, 9.47, 1.98], [7.66, 7.5, 8.19], [0.26, 7.08, 2.97], [2.35, 5.92, 9.01], [4.91, 1.49, 8.52], [6.63, 5.52, 6.71], [1.95, 7.06, 0.76], [4.91, 3.58, 7.0], [3.29, 10.1, 9.3], [1.66, 1.25, 9.75], [8.91, 0.92, 5.64], [5.21, 3.55, 1.09], [1.54, 4.67, 2.69], [2.54, 8.88, 5.6], [1.21, 4.46, 10.76], [9.11, 0.66, 0.51], [3.38, 3.45, 4.09], [8.73, 2.94, 9.95], [0.86, 9.5, 10.17], [6.35, 4.03, 9.56], [1.61, 8.13, 7.99], [7.31, 2.64, 2.44], [8.18, 0.6, 8.89], [6.81, 5.18, 2.55], [6.83, 6.57, 0.22], [2.88, 6.35, 6.42], [10.07, 9.02, 8.02], [6.49, 0.81, 6.6], [5.05, 9.17, 2.94], [2.97, 0.47, 3.7], [6.7, 1.59, 0.09]], "Si": [[5.29, 6.82, 0.4], [5.38, 0.26, 7.64], [1.3, 6.0, 3.63], [1.43, 5.99, 10.35], [3.22, 7.46, 5.21], [8.16, 6.14, 2.71], [8.0, 6.13, 7.35], [6.44, 3.89, 6.45], [7.83, 3.81, 8.9], [1.39, 1.41, 7.96], [6.0, 10.49, 2.62], [3.24, 0.82, 2.13], [8.65, 9.96, 0.93], [2.08, 3.18, 3.13], [2.13, 10.53, 10.39], [8.19, 1.45, 10.26], [0.36, 8.4, 9.0], [3.99, 2.78, 8.12], [7.41, 3.9, 3.51], [4.96, 4.11, 10.37], [6.08, 2.22, 1.44], [2.85, 6.98, 7.92], [9.76, 5.18, 5.13], [4.56, 8.97, 9.33], [7.54, 0.1, 5.55]], "Zr": [[8.2, 9.48, 8.45], [6.44, 8.5, 4.6], [1.09, 3.47, 6.01], [10.7, 7.88, 1.25], [3.45, 8.24, 1.88], [8.53, 6.75, 10.13]]}}, "density": {"method": "The volume that VASP's r²SCAN+rVV10 gave after the learned potential's quench.", "known_error": "It was 4% from the measured density (root mean square) in 45 oxide glasses and dense films.", "g_per_cm3": 3.14}, "thermal_conductivity": {"method": "Calculated by the harmonic theory of Allen and Feldman, in r²SCAN+rVV10 without spin, by our plane-wave PAW DFT code. That relaxed the cell's atoms again at its volume, to 0.003 eV/Å, and found its force constants by perturbation theory, at 500 eV and Γ. They were interpolated to 4×4×4 wavevectors, with the long-ranged forces of the Born charges. A mode's diffusivity sums its couplings to the others by the heat flux, and we gave that sum's delta function a Gaussian's standard deviation of 1.5 meV, which is four spacings of the lower half of the modes. The modes have Bose–Einstein statistics, and the structure is frozen at every temperature. Anharmonicity, the long free paths of sound waves, any electrons' heat and a film's interfaces are left out.", "known_error": "It usually reads low, and it failed its check on films. For about 55 bulk oxide glasses at room temperature, it gave a median 0.8 of the measured value, and 0.65 to 1.1 for eight in ten. About a quarter of those were measured as diffusivities, which we multiplied by our own heat capacities. For 19 oxide and nitride films the median was 0.8 too, but that range was 0.5 to 1.6, and it predicted the changes between one laboratory's films no better than assuming none. In–Zn and In–Ga–Zn oxides read 0.45 to 0.75, and no oxide of Hf or Zr could be checked. Other temperatures are nearly unchecked, and the cold values can be much lower still, as Si₃N₄'s was at 100 K.", "at_300_k_w_per_m_k": 0.822, "along_x_y_and_z_at_300_k_w_per_m_k": [0.734, 0.854, 0.877], "by_temperature_w_per_m_k": {"100 K": 0.382, "150 K": 0.548, "200 K": 0.667, "250 K": 0.755, "300 K": 0.822, "400 K": 0.913, "500 K": 0.969, "600 K": 1.01}}, "dielectric_response": {"method": "Perturbation theory in r²SCAN+rVV10 by our DFT code, on a shifted 2×2×2 mesh, with the ions' part from the harmonic modes at Γ. One soft mode can dominate that part in a cell.", "known_error": "These weren't themselves checked against measurements. In 356 oxide cells both constants were a median 2% above those of a method in VASP, whose static constant erred by about 25% against measured oxides. That one was 1.6 to 1.8 times too high for five of nine films with much La or Zr, and only 0.4 to 0.6 of the four highest measured constants, those of Nb₂O₅, SrTa₂O₆, LaLuO₃ and a bismuth borate.", "electronic_dielectric_constant": 3.18, "static_dielectric_constant": 8.11, "mean_born_charges_e": {"Al": 2.88, "Ca": 2.43, "N": -2.27, "O": -1.92, "Si": 3.24, "Zr": 4.35}}, "run_times": ["r²SCAN+rVV10 relaxation, perturbation theory with a field and Allen–Feldman sums in our DFT code (98 atoms): 335 s on 16 vCPUs (AMD EPYC)."]}